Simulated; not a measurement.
{"formula": "CaLaCu2Ge4", "space_group": "Amm2", "property": "Bader charges", "method": {"name": "r²SCAN, with Bader's analysis of the density", "program": "our DFT code", "known_error": "In our tests on over 100 crystals, our DFT code's and VASP's mean charges of an element differed by 0.01 e in the median, and by about 0.3 e at most, in perchlorates, where our DFT code's match a calculation with all the electrons."}, "notes": ["Sites are numbered by element in the order of the structure's list, and are given only where an element's atoms differ by 0.05 e or more.", "A Bader charge is not an oxidation state: in a salt it's usually smaller, and in an alloy it also counts how the atoms share the space.", "Our own script averages the atoms' charges, and gives any maximum of the density on a bond between two like atoms of a non-metal or metalloid to those atoms.", "Electrons between the atoms, as in an electride, count as an atom's unless the density has a maximum there."], "structure": {"cell": {"a": 4.154, "b": 4.336, "c": 17.457}, "sites": [["Ca", "2a", 0, 0, 0], ["La", "2b", 0.5, 0, 0.2105], ["Cu", "2a", 0, 0, 0.7814], ["Cu", "2b", 0.5, 0, 0.4291], ["Ge", "2a", 0, 0, 0.3551], ["Ge", "2a", 0, 0, 0.6446], ["Ge", "2b", 0.5, 0, 0.5647], ["Ge", "2b", 0.5, 0, 0.8575]], "relaxed_in": "r²SCAN", "starting_structure": "a calculated one from the Open Quantum Materials Database"}, "values": {"mean_charges_e": {"Ca": 1.42, "La": 1.5, "Cu": -0.29, "Ge": -0.58}, "charges_of_unlike_sites_e": {"Ge1": -0.37, "Ge2": -0.79, "Ge3": -0.79, "Ge4": -0.37}, "mean_basin_volumes_Å3": {"Ca": 14.2, "La": 22.1, "Cu": 15.3, "Ge": 22.6}}, "ground_state": {"method": "r²SCAN", "program": "our DFT code", "energy_above_hull_meV_per_atom": 28, "magnetic_order": "none"}, "run_times": {"this_property": ["Our DFT code, r²SCAN single point with Bader charges (8 atoms, 540 k-points): 36 s on 4 vCPUs (AMD EPYC)."]}}